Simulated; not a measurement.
{"formula": "CaCuCrSe3", "space_group": "P2_1/m", "property": "band gap and magnetic moments under pressure", "method": {"name": "r²SCAN, from cells of slightly less and more volume with the shape and atoms relaxed, at 0 K", "program": "dft", "known_error": "In our tests of r²SCAN on nine mostly stiff crystals without moments, the gap's dE/d ln V was on average 1.0 eV from the measured one and its dE/dP 7 meV per GPa, though a soft crystal's error per GPa can be many times that, and those tests say nothing of a magnet's slopes."}, "notes": ["The remaining notes are on the crystal's structure and ground state.", "r²SCAN can choose the wrong magnetic order, or give one to a crystal that really has none."], "caution": "Some of these results are doubtful; see the notes after them.", "values": {"gap_slope_with_pressure_meV_per_GPa": 47.5, "gap_slope_with_log_volume_eV": -2.71, "least_direct_gap_slope_with_log_volume_eV": 0.21, "log_moment_slope_with_log_volume": 0.38, "hydrostatic_bulk_modulus_GPa": 57.0}, "structure": {"cell": {"a": 7.676, "b": 3.832, "c": 8.618, "beta": 104}, "sites": [["Ca", "2e", 0.1946, 0.25, 0.2567], ["Cu", "2e", 0.0769, 0.25, 0.5842], ["Cr", "2e", 0.6682, 0.25, 0.1569], ["Se", "2e", 0.1137, 0.25, 0.8715], ["Se", "2e", 0.5588, 0.25, 0.854], ["Se", "2e", 0.7426, 0.25, 0.4675]], "relaxed_in": "r²SCAN", "starting_structure": "a calculated one from the Open Quantum Materials Database"}, "ground_state": {"method": "r²SCAN", "program": "dft", "energy_above_hull_meV_per_atom": 64, "band_gap_eV": 0.3, "magnetic_order": "antiferromagnetic"}, "notes_on_the_results": {"notes": ["With 1% less and more volume (steps of 0.01 in ln V), and the shape and atoms relaxed, in the same magnetic order, the pressure changes by +0.58 and −0.56 GPa, which is a bulk modulus of 57.0 GPa. Each 1% of volume changes a by 0.60%, b by 0.23% and c by 0.17%, and the angles too.", "The r²SCAN gap changes by +28 meV when squeezed and by −27 meV when stretched, so dE/d ln V is −2.71 eV and dE/dP is 47.5 meV per GPa.", "The least direct gap changes by −3 meV when squeezed and by +1 meV when stretched, so its dE/d ln V is 0.21 eV and its dE/dP is −3.7 meV per GPa. The two sides differ, so that slope is rough.", "The integral of the spin density's size, which is 0.61 μB per atom, changes by −0.38% when squeezed and by +0.39% when stretched, so d ln m/d ln V is 0.38.", "A slope of under 1 eV in the volume is within the method's error, so even its sign is unsure.", "The remaining notes are on the crystal's structure and ground state.", "Calculated moments can open a gap as narrow as this crystal's in one that is really a metal, as r²SCAN's do in TaSe₂, though a real gap may also be wider."]}, "run_times": {"this_property": ["r²SCAN relaxation in a fixed cell, 9 runs (24 atoms, 80 k-points, spin-polarised): from 30 s (1 step) to 71 s (5 steps) on 16 vCPUs (AMD EPYC), summing to 7.2 min.", "r²SCAN single point with band energies, 3 runs (24 atoms, 80 k-points, bands at 104 k-points, spin-polarised): 74 to 87 s each on 16 vCPUs (AMD EPYC), summing to 4.0 min.", "Together these used 3.0 vCPU-hours."]}}